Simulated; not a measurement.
{"formula": "SrSO4", "space_group": "Pnma", "property": "point defect", "of": {"defect": "interstitial Sr"}, "method": {"name": "r²SCAN supercell at one k-point, searched from several starting structures in PBEsol, corrected for its size, and set against HSE06's band edges", "program": "VASP 6.6.1, with our DFT code for the band edges and the permittivity, and pydefect 0.10.1 for the correction"}, "notes": ["Charges from +2 to −2 were calculated, in a supercell of 96 atoms whose images lie 10.8 Å apart. There, at one mean-value k-point, away from Γ, VASP relaxed eleven defect structures with PBEsol, and then, with r²SCAN, the best at each charge that the defect held. A relaxation stops, often at its first step in the second functional, once it is predicted to gain under 4 meV more in the first or 8 meV in the second, and that gain is counted. One that runs out of steps may have up to 50 meV left. The size correction (after Kumagai and Oba) uses a static permittivity of 8 to 38 by axis.", "Only its likeliest places were calculated, so a lower one may have been missed. Only the nearest neighbours are listed, so longer bonds may be left out.", "The remaining notes are on the crystal's structure and ground state.", "The gap in r²SCAN is typically 20 to 30% too narrow, by our tests."], "caution": "Some of these results are doubtful; see the notes after them.", "structure": {"cell": {"a": 8.361, "b": 5.353, "c": 6.883}, "sites": [["Sr", "4c", 0.1838, 0.25, 0.1572], ["S", "4c", 0.0629, 0.25, 0.6842], ["O", "4c", 0.1952, 0.25, 0.542], ["O", "4c", 0.4057, 0.25, 0.9095], ["O", "8d", 0.0781, 0.0249, 0.8104]], "relaxed_in": "r²SCAN", "starting_structure": "a measured one from the Crystallography Open Database"}, "values": {"stable_charges": null, "transition_levels": null, "formation_energy_with_fermi_level_at_valence_band_top_eV": null, "formation_energy_with_fermi_level_in_mid_gap_eV": null}, "ground_state": {"method": "r²SCAN", "program": "our DFT code", "energy_above_hull_meV_per_atom": 0, "magnetic_order": "none"}, "notes_on_the_results": {"notes": ["The band edges are HSE06's, by our DFT code, 8.1 eV apart. Aligned by the mean electrostatic potential, HSE06's valence-band top lies 0.84 eV below r²SCAN's, and its conduction-band bottom 0.30 eV above r²SCAN's, whose gap is 6.96 eV with the supercell's settings. Unless it is said below, a deep level stays put while those edges move, so its depth changes by that edge's shift.", "The defect's levels aren't settled, since at a charge of −2 the whole cell rearranged. Started from the same rearrangement, the perfect supercell gains nothing that matters in PBEsol, so the rearrangement is the defect's own, and reaches too far for this cell.", "The study goes on without counting those runs of the defect, so none of the numbers below is settled. That leaves no calculated state at a charge of −2, though one there may be stable. It may lie far lower, so any formation energy below may be far too high, and any charge beyond those that were calculated is a guess. As the Fermi level rises through the gap, the defect's charge goes from +2 to 0, then −1. (+2/0) lies 5.23 eV above the valence-band top and 2.86 eV below the conduction-band bottom. It takes more than one electron at once (negative U), and there the charge +1 lies 0.68 eV higher. (0/−1) lies 5.44 eV above the valence-band top and 2.66 eV below the conduction-band bottom.", "At a charge of +2, it has 7 O at 2.34 to 2.67 Å and 2 S at 2.79 Å, and 2 O atoms have moved 1.0 to 1.3 Å off their sites. At a charge of 0, it has 6 O at 2.25 to 2.46 Å, and one O atom has moved 1.1 Å away from it. At a charge of −1, with one unpaired electron and 63% of the atoms' spin on one S and one O, it has 6 O at 2.23 to 2.55 Å, and 2 O atoms have moved 1.0 to 1.1 Å off their sites.", "Formation energy, not settled: 4.33 eV with the Fermi level in mid-gap (−3.77 eV at the valence-band top and 4.03 eV at the conduction-band bottom), under the conditions of growth that favour the defect most, with a chemical potential, counted from the element at 0 K, of −3.55 eV for Sr, in equilibrium with solid SrO from the Materials Project and solid SrS from the Materials Project. Under the conditions that favour it least, it costs 5.03 eV more. Where the energy is below zero, the defect would form until it had moved the Fermi level.", "At a charge of −1 the defect can capture a hole from the valence-band top, which frees 5.44 eV. Its luminescence isn't settled, since its levels aren't, so these numbers are only for information. The atoms then move, by 12.4 amu^½ Å in mass-weighted distance, and give 2.45 eV to phonons, so the emission peaks at 2.99 eV. Of that relaxation, 0.52 eV is the correction for the cell's size, mostly for the ions' polarisation beyond it. The motion and its forces are only those within the cell. By the forces that set off that motion, the phonons' mean energy is 38 meV, and so the Huang–Rhys factor is 64. That makes the band 0.72 eV wide at half its height in the cold, and 0.91 eV at 300 K. The two states' parabolas cross 0.91 eV up, which is the classical barrier to capture without light. Any error in HSE06's gap passes into these energies.", "At a charge of −2 at least one starting structure didn't settle, or rearranged the whole cell, and is left out. At a charge of −1 the defect has more electrons than its kind usually holds. The extra electrons may be trapped on the host's atoms beside it, and no run shows whether they would be lower if trapped far away.", "These further numbers aren't settled. A state at a charge of −2 isn't counted, since the whole cell rearranged. If it is counted, then by r²SCAN's own states, at +2, +1, 0, −1 and −2, (−1/−2) lies 2.43 eV below the conduction-band bottom.", "Another form of this crystal is 2 meV per atom lower, so this one may be unstable to a distortion that this supercell can't hold."], "on_the_method": {"known_error": "This sort of defect wasn't checked systematically, but donors' levels deeper than 0.1 eV were 0.4 eV from measured ones on average, and anion vacancies' 0.6 eV; formation energies were 0.5 eV off for Schottky and Frenkel pairs, nearly all in halides, and a like calculation of neutral oxygen vacancies was 0.8 eV off."}}, "run_times": {"this_property": ["Our DFT code, r²SCAN single point (24 atoms, 36 k-points): 10 s on 4 vCPUs (AMD EPYC).", "Our DFT code, HSE06 single point with band energies (24 atoms, 24 k-points, bands at 3 k-points): 70 s on 16 vCPUs (AMD EPYC).", "Our DFT code, r²SCAN single point with band energies (24 atoms, 90 k-points, bands at 4 k-points): 19 s on 4 vCPUs (AMD EPYC).", "Our DFT code, r²SCAN DFPT Γ-point phonons, permittivity and Born charges with their ground state (24 atoms, 36 k-points, further k-points of its own for the field's response): 47 s on 16 vCPUs (AMD EPYC).", "pydefect, finite-size charge corrections, 15 runs: 2 to 3 s each on 4 vCPUs (AMD EPYC), summing to 40 s.", "Its runs, timed or not, include those on the perfect crystal, and any on an element, but not those behind its hull of competing phases."]}}